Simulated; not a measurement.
{"title": "On GaF₃(01-12) at its fivefold site, one Ga atom takes 2 CH₃CN", "sort": "ligand addition", "process": "A model of a step in thermal atomic layer etching. Materials and reagents are varied systematically, so this pair needn't be a known or workable etch.", "surface": "GaF₃(01-12) at its fivefold site. The reacting atom is one of the top Ga atoms, chosen for its low coordination. It starts with 5 F as neighbours, of which no F is terminal.", "notation": "Each energy is that of its equation's right side less the left, so it's negative where energy is released. What isn't in square brackets is a gas.", "series": [{"series": "On fluorides and fluorinated surfaces, a metal atom takes 2 CH₃CN", "what_changes": "the surface", "here": "GaF₃(01-12) at its fivefold site"}, {"series": "On GaF₃(01-12) at its fivefold site, one Ga atom takes 2 of a neutral base", "what_changes": "the ligand", "here": "CH₃CN"}, {"series": "On GaF₃(01-12) at its fivefold site, one Ga atom takes one CH₃CN after another", "what_changes": "their number", "here": 2}], "method": {"slab": "The slab was cut from the crystal, at r²SCAN+rVV10's lattice, as a stoichiometric and nonpolar one whose ending the learned potential PET-MAD chose. Both its sides were relaxed in r²SCAN+rVV10 before its lowest atoms were held. For this record DFT relaxed all but the 56 held atoms of the slab's 192 (Ga₄₈F₁₄₄), in a periodic cell of 14.21 by 14.21 Å at 86° (2.01 nm²) that is 30 Å high.", "dft": "Plane-wave PAW DFT in our DFT code, with a cutoff of 570 eV (around which the plane waves fade out), the Γ point alone, Gaussian smearing of 0.02 eV and a dipole correction. Each gas is one molecule in a box, at the same cutoff. Structures were converged on r²SCAN+rVV10's own forces, to 0.03 eV/Å unless a doubt says otherwise, by our optimiser, in which a learned potential only chooses the next point. Each energy is then a single point with a search for lower electronic states, magnetic ones included. The values in HSE06-D3(BJ), rev-vdW-DF2, RPBE and ωB97M-V are such single points on r²SCAN+rVV10's structures, and not those methods' own minima or saddles. RPBE has no dispersion term, so can put a state that dispersion binds, as it does a large adsorbed molecule, far too high.", "search": "Each changed surface was searched with the potential PET-MAD-S 1.6, learned from r²SCAN without spin, with D3(BJ) added, in 144 to 480 relaxations from random starts, short hot dynamics, ligands placed anew and hops of anions. Only forms in which every ligand is whole and bonded to the reacting atom, and no other metal atom has moved by over 1.6 Å, were counted. Those counts include a deeper search, from new starts and with more moves of anions, for the surface without its Ga atom and 3 F. The vacancy was also searched without the limit on moves. More starts were then made from these states' forms and their relatives' (with other ligands, or more or fewer, on this slab or a like one), and most were first relaxed and ranked with a second learned potential. Such a start led DFT to the given form of [the surface without its Ga atom and 3 F, with its other metal atoms free to change sites]. This record's counts and times leave out that ranking, and the starts that weren't kept. Molecules' shapes and spins were searched with the learned potential OrbMol-v2. DFT relaxed the lowest one or few of each, and its own lowest is given. A lower form may exist.", "crystal": "The bulk crystal is GaF₃ in the space group R-3c, relaxed in r²SCAN+rVV10, with a 5×5×5 mesh of k-points."}, "known_errors": ["This sort of step hasn't been checked against measurements on surfaces.", "A search with twice the effort and another seed led DFT to a form of one of the changed surfaces over 0.1 eV lower in 11 of 46 repeated cases (by up to 1.33 eV). Those repeats were made without any deeper search. On halides, slabs with 1.5 to 2.1 times the atoms changed 12 cases' energies by 0.076 eV on average (2.1% of their mean size), and by at most 0.22. VASP, on the same structures and where it found the same total moments, changed 26 cases' energies by 0.035 eV on average (1.3% of their mean size), and by at most 0.18. A finer k-mesh changed 24 cases' energies by 0.007 eV on average (0.2% of their mean size), and by at most 0.08.", "With two or more ligands on the atom, one search alone can miss a far lower form. ", "Molecules and crystals passed our check of the changes between like cases, against measured or tabulated enthalpies, which include the vibrations that these energies lack. r²SCAN+rVV10's mean errors, with their shares of the enthalpies' mean size, were 0.17 eV (5%) for 19 sublimations of halides, 0.10 eV (9%) for 13 gaseous dimers and adducts, 0.31 eV (33%) for 9 gas reactions that each exchange two to four F for Cl (half of it from InF₃ alone) and 0.33 eV (35%) for 4 reactions that form gaseous acetylacetonates. In the first two groups its values mostly lie above the enthalpies. On r²SCAN+rVV10's structures the four shares were 4, 8, 50 and 52% in HSE06-D3(BJ); 11, 10, 39 and 46% in rev-vdW-DF2; 43, 42, 41 and 53% in RPBE; 4, 5, 35 and 24% in ωB97M-V.", "Energies are electronic ones, extrapolated to no smearing, with no zero-point, thermal or entropy terms and no spin–orbit coupling. They hold for this slab and coverage, and the slab's size wasn't varied for this case.", "These are differences between minima. No barrier was calculated, nor any decomposition of the ligands, and each gas is the one written molecule, though some would condense or form larger ones."], "values": [{"quantity": "energy for the atom to leave as its plain halide", "definition": "[the starting surface] → [the surface without its Ga atom and 3 F] + GaF₃", "eV": {"r²SCAN+rVV10": 4.76, "HSE06-D3(BJ)": 4.23, "rev-vdW-DF2": 3.73, "RPBE": 2.28, "ωB97M-V": 4.55}, "agreement": "The 4 methods with dispersion agree on the sign, and span 1.03 eV, or 22% of r²SCAN+rVV10's value. RPBE, without dispersion, has the same sign as r²SCAN+rVV10."}, {"quantity": "energy of the whole removal from this site", "definition": "[the starting surface] + 2 CH₃CN → [the surface without its Ga atom and 3 F] + GaF₃(CH₃CN)₂", "eV": {"r²SCAN+rVV10": 3.03, "HSE06-D3(BJ)": 2.65, "rev-vdW-DF2": 2.3, "RPBE": 1.27, "ωB97M-V": 2.94}, "agreement": "The 4 methods with dispersion agree on the sign, and span 0.73 eV, or 24% of r²SCAN+rVV10's value. RPBE, without dispersion, has the same sign as r²SCAN+rVV10."}, {"quantity": "energy of the vacancy's healing", "definition": "[the surface without its Ga atom and 3 F] → [the surface without its Ga atom and 3 F, with its other metal atoms free to change sites]", "eV": {"r²SCAN+rVV10": -1.06, "HSE06-D3(BJ)": -1.05, "rev-vdW-DF2": -1.06, "RPBE": -1.36, "ωB97M-V": -1.1}, "agreement": "The 4 methods with dispersion agree on the sign, and span 0.05 eV, or 5% of r²SCAN+rVV10's value. RPBE, without dispersion, has the same sign as r²SCAN+rVV10."}, {"quantity": "energy of the whole removal from the bulk crystal", "definition": "[one Ga atom's share of the bulk crystal] + 2 CH₃CN → GaF₃(CH₃CN)₂", "eV": {"r²SCAN+rVV10": 1.2, "HSE06-D3(BJ)": 0.95, "rev-vdW-DF2": 0.78, "RPBE": 0.13, "ωB97M-V": 1.14}, "agreement": "The 4 methods with dispersion agree on the sign, and span 0.42 eV, or 35% of r²SCAN+rVV10's value. RPBE, without dispersion, has the same sign as r²SCAN+rVV10."}], "notes": ["In 144 relaxations, from the site as it was prepared, the potential found no minimum for the Ga atom with 2 CH₃CN on it, or for a state on the way to it. Most often a ligand was no longer bonded to the reacting atom. So the values that need it aren't given.", "The energies of leaving and removal are to the vacancy at the atom's own site. Adding the energy of healing gives them once its neighbours have moved."], "states": {"about": "All of these are r²SCAN+rVV10's, unless a key names another method. An atom's number is its place in the cell, and a bonded neighbour is any atom within about 1.3 times the sum of the covalent radii. A slab's gap and edges are those of the whole thin slab at its k-points, surface states and underside included, so they aren't the material's own. Where a molecule has no bound empty level, its LUMO is a state of its box. The dipole is the whole cell's, and is positive where its positive end is on top. Numbers differ from state to state. Positions are those of the reacting atom, its ligands and their bonded neighbours, or of the atoms around a vacancy, with the vacuum along +z.", "each": [{"state": "the starting surface", "formula": "Ga₄₈F₁₄₄", "bonded_neighbours_Å": {"Ga44": "F173 1.83, F96 1.84, F172 1.84, F171 1.85, F175 1.85"}, "bonds_that_tie_it_to_the_surface_Å": {"Ga44": [1.83, 1.84, 1.84, 1.85, 1.85]}, "bader_charges_e": {"Ga44": 2.23}, "gap_eV": {"r²SCAN+rVV10": 4.49, "HSE06-D3(BJ)": 6.03}, "band_edges_from_the_vacuum_eV": {"r²SCAN+rVV10": {"highest_filled": -10.25, "lowest_empty": -5.76}, "HSE06-D3(BJ)": {"highest_filled": -11.43, "lowest_empty": -5.4}}, "dipole_e_Å": 0.0, "positions_Å": "Ga44 1.17 7.77 14.68; F96 -0.48 7.32 15.37; F171 2.97 8.10 14.45; F172 1.01 9.45 15.44; F173 0.60 8.18 12.99; F175 1.55 5.98 14.48"}, {"state": "the surface with 1 CH₃CN on its Ga atom", "formula": "Ga₄₈C₂H₃NF₁₄₄", "other_starts_relaxed_by_dft_lie_higher_by_eV": [0.0, 0.02], "bonded_neighbours_Å": {"Ga44": "F96 1.88, F172 1.88, F171 1.90, F175 1.91, F173 1.91, N193 1.96"}, "bonds_that_tie_it_to_the_surface_Å": {"Ga44": [1.88, 1.88, 1.9, 1.91, 1.91]}, "ligands'_bonds_to_metal_atoms_Å": ["CH₃CN: N193–Ga44 1.96"], "rise_from_its_starting_place_Å": 0.22, "bader_charges_e": {"Ga44": 2.22, "N193": -1.41, "sum over the ligands": 0.16}, "gap_eV": {"r²SCAN+rVV10": 4.49, "HSE06-D3(BJ)": 6.03}, "dipole_e_Å": 1.15}, {"state": "CH₃CN", "formula": "C₂H₃N", "bader_charges_e": {"N1": -1.26}}, {"state": "the surface without its Ga atom and 3 F", "formula": "Ga₄₇F₁₄₁", "other_starts_relaxed_by_dft_lie_higher_by_eV": [0.08, 0.1, 0.12, 0.19], "bonded_neighbours_Å": {"F170": "Ga40 1.77", "F172": "Ga44 1.72", "F95": "Ga15 1.73", "Ga47": "F180 1.72, F158 1.84, F173 1.89, F166 1.92, F76 1.93", "Ga44": "F172 1.72, F168 1.85, F169 1.89, F98 1.91, F171 1.92", "Ga45": "F179 1.72, F140 1.83, F127 1.86, F148 1.94, F167 1.97", "Ga31": "F174 1.86, F138 1.87, F141 1.90, F139 1.91, F137 1.92, F140 1.94"}, "gap_eV": {"r²SCAN+rVV10": 4.33, "HSE06-D3(BJ)": 5.87}, "dipole_e_Å": 0.64, "positions_Å": "Ga31 8.52 7.81 14.83; Ga44 1.09 4.17 14.93; Ga45 5.00 7.67 15.12; Ga47 1.45 11.27 14.92; F95 12.64 7.85 16.36; F170 0.66 8.26 12.97; F172 1.39 5.84 15.25"}, {"state": "GaF₃(CH₃CN)₂", "formula": "GaC₄H₆N₂F₃", "bonded_neighbours_Å": {"Ga1": "F2 1.76, F4 1.76, F3 1.76, N5 2.16, N11 2.16"}, "bader_charges_e": {"Ga1": 2.11, "F2": -0.76, "F3": -0.76, "F4": -0.76, "N5": -1.31, "N11": -1.31}, "homo_lumo_gap_eV": {"r²SCAN+rVV10": 6.77, "HSE06-D3(BJ)": 8.12}, "positions_Å": "Ga1 11.46 8.03 9.10; F2 11.21 9.13 10.45; F3 12.84 8.26 8.03; F4 10.33 6.71 8.81; N5 12.64 6.74 10.36; C6 13.25 6.05 11.04; C7 14.02 5.18 11.90; H8 15.05 5.13 11.54; H9 14.02 5.57 12.91; H10 13.59 4.18 11.89; N11 10.28 9.33 7.83; C12 9.67 10.02 7.15; C13 8.91 10.89 6.29; H14 9.46 11.08 5.37; H15 8.72 11.84 6.80; H16 7.96 10.42 6.04"}, {"state": "GaF₃", "formula": "GaF₃", "bonded_neighbours_Å": {"Ga1": "F4 1.72, F2 1.72, F3 1.72"}, "bader_charges_e": {"Ga1": 2.07, "F4": -0.69}}, {"state": "the surface without its Ga atom and 3 F, with its other metal atoms free to change sites", "formula": "Ga₄₇F₁₄₁", "other_starts_relaxed_by_dft_lie_higher_by_eV": [0.74, 0.94, 0.95, 1.15, 1.26], "bonded_neighbours_Å": {"F172": "Ga45 1.95, Ga44 1.96", "Ga45": "F95 1.85, F170 1.86, F169 1.90, F172 1.95, F97 1.98, F96 1.99", "F169": "Ga45 1.90, Ga47 1.97", "F170": "Ga45 1.86, Ga40 1.89", "F95": "Ga45 1.85, Ga15 1.92", "Ga15": "F174 1.71, F179 1.89, F99 1.90, F177 1.91, F95 1.92", "Ga31": "F139 1.72, F138 1.84, F137 1.90, F166 1.91, F127 2.01", "Ga16": "F102 1.85, F101 1.87, F100 1.89, F177 1.90, F99 1.91, F98 1.93"}, "gap_eV": {"r²SCAN+rVV10": 4.44, "HSE06-D3(BJ)": 5.98}, "dipole_e_Å": 0.3}]}, "run_times": ["r²SCAN+rVV10 relaxation in our DFT code, with the learned potential PET-MAD choosing the steps, 15 runs (188 to 198 atoms): 59 to 1,259 s each on 16 vCPUs (AMD EPYC, AMD EPYC 9755, Intel Xeon).", "r²SCAN+rVV10 single point in our DFT code, with a search for lower electronic states, 15 runs (188 to 198 atoms): 98 to 355 s each on 16 vCPUs (AMD EPYC, AMD EPYC 9755, Intel Xeon).", "search for low forms with the learned potential PET-MAD and D3(BJ), 6 runs (188 to 198 atoms): 1,931 to 4,671 s each on 16 vCPUs (AMD EPYC, Intel Xeon).", "search for low forms with the learned potential PET-MAD and D3(BJ) (192 atoms): 2,441 s on 32 vCPUs (Intel Xeon).", "rev-vdW-DF2 single point in our DFT code, with a search for lower electronic states, 4 runs (188 to 198 atoms): 71 to 220 s each on 16 vCPUs (AMD EPYC, AMD EPYC 9755).", "RPBE single point in our DFT code, with a search for lower electronic states, 4 runs (188 to 198 atoms): 50 to 176 s each on 16 vCPUs (AMD EPYC, AMD EPYC 9755).", "HSE06-D3(BJ) single point in our DFT code, with a search for lower electronic states, 2 runs (188 to 192 atoms): 20 to 21 s each on one H200.", "ωB97M-V single point in our DFT code, with a search for lower electronic states (192 atoms): 58 s on one H200.", "HSE06-D3(BJ) single point in our DFT code, with a search for lower electronic states (198 atoms): 1,572 s on 16 vCPUs (Intel Xeon).", "a run of our DFT code that needed more memory (198 atoms): 834 s on 16 vCPUs (AMD EPYC 9755).", "ωB97M-V single point in our DFT code, with a search for lower electronic states, 3 runs (188 to 198 atoms): 59 to 70 s each on one H100.", "search for a molecule's low forms with the learned potential OrbMol-v2, 3 runs (4 to 16 atoms): 13 to 49 s each on 8 vCPUs (AMD EPYC, Intel Xeon).", "r²SCAN+rVV10 relaxation of a molecule in our DFT code, with the learned potential OrbMol-v2 choosing the steps, 3 runs (4 to 16 atoms): 16 to 65 s each on 16 vCPUs (AMD EPYC).", "r²SCAN+rVV10 single point of a molecule in our DFT code, with a search for lower electronic states, 2 runs (4 to 6 atoms): 29 to 62 s each on 8 vCPUs (AMD EPYC, Intel Xeon).", "rev-vdW-DF2 single point of a molecule in our DFT code, with a search for lower electronic states, 2 runs (4 to 6 atoms): 20 to 24 s each on 8 vCPUs (AMD EPYC).", "RPBE single point of a molecule in our DFT code, with a search for lower electronic states, 2 runs (4 to 6 atoms): 10 to 12 s each on 8 vCPUs (AMD EPYC).", "HSE06-D3(BJ) single point of a molecule in our DFT code, with a search for lower electronic states, 2 runs (4 to 6 atoms): 23 to 26 s each on 8 vCPUs (AMD EPYC).", "a run of our DFT code that needed more memory (6 atoms): 226 s on 8 vCPUs (Intel Xeon).", "ωB97M-V single point of a molecule in our DFT code, with a search for lower electronic states (6 atoms): 77 s on 16 vCPUs (AMD EPYC).", "r²SCAN+rVV10 single point of a molecule in our DFT code, with a search for lower electronic states (16 atoms): 75 s on 16 vCPUs (Intel Xeon).", "rev-vdW-DF2 single point of a molecule in our DFT code, with a search for lower electronic states (16 atoms): 46 s on 16 vCPUs (Intel Xeon 6975P-C).", "RPBE single point of a molecule in our DFT code, with a search for lower electronic states (16 atoms): 36 s on 16 vCPUs (AMD EPYC).", "HSE06-D3(BJ) single point of a molecule in our DFT code, with a search for lower electronic states (16 atoms): 12 s on one H100.", "ωB97M-V single point of a molecule in our DFT code, with a search for lower electronic states (16 atoms): 25 s on one H100.", "ωB97M-V single point of a molecule in our DFT code, with a search for lower electronic states (4 atoms): 61 s on 8 vCPUs (AMD EPYC).", "HSE06-D3(BJ) single point in our DFT code, with a search for lower electronic states (188 atoms): 21 s on one H100.", "r²SCAN+rVV10 single point of the bulk crystal in our DFT code, with a search for lower electronic states (8 atoms): 5 s on 16 vCPUs (AMD EPYC).", "rev-vdW-DF2 single point of the bulk crystal in our DFT code, with a search for lower electronic states (8 atoms): 5 s on 16 vCPUs (AMD EPYC).", "RPBE single point of the bulk crystal in our DFT code, with a search for lower electronic states (8 atoms): 4 s on 16 vCPUs (AMD EPYC).", "HSE06-D3(BJ) single point of the bulk crystal in our DFT code, with a search for lower electronic states (8 atoms): 56 s on 16 vCPUs (AMD EPYC).", "ωB97M-V single point of the bulk crystal in our DFT code, with a search for lower electronic states (8 atoms): 18 s on one H200."]}